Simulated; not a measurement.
{"formula": "YNiCu2", "space_group": "R3m", "property": "optical response and colour of a metal", "method": {"name": "r²SCAN", "program": "dft", "known_error": "In our tests on 21 metals, its reflectance near 633 nm missed the measured one by 4 percentage points in the median, but by 19 to 28 in copper, TiN and AuAl₂, and in an earlier test by 38 in VN."}, "notes": ["The spectrum is that of independent particles, without local fields or spin–orbit coupling. The free electrons' damping isn't calculated, but taken as 0.1 eV. The transitions between bands are smeared by 0.1 eV, and their lifetimes, which would smooth peaks and dips, are left out.", "A reflectance is a flat surface's at normal incidence, and the colour is that of its mirror reflection in daylight. They and ε are means over polarisations. The film is free-standing and has that mean ε, and the sunlight is AM1.5G. The sphere is far smaller than the wavelength, and a value for a range is a mean over photon energy.", "r²SCAN puts the filled d bands of Cu too high, so any transitions from them begin too low, in a true metal by some tenths of an eV.", "The lowest plasmon is taken as the first energy at which ε₁ rises through zero with an ε₂ under 2, or under 5 if that zero is sharp. The strongest peak of energy loss can lie far higher. Over 8 eV ε₁ often grazes zero, so the plasmon can be many eV wide, and another zero could have counted. Its energy hasn't been tested against measurement."], "values": {"unscreened_plasma_energy_of_free_electrons_eV": 4.77, "least_unscreened_plasma_energy_over_polarisations_eV": 3.42, "polarisation_of_plasmon_and_onset": "across c", "lowest_plasmon_eV": 12.34, "interband_onset_eV": null, "reflectance_percent": {"450 nm": 58, "550 nm": 58, "633 nm": 64, "650 nm": 64}, "permittivity_at_633_nm": {"ε1": -9.0, "ε2": 18}, "interband_ε2": {"0.5 eV": 81, "0.75 eV": 54, "1 eV": 28, "1.25 eV": 18, "1.5 eV": 19, "2 eV": 17, "3 eV": 9.3, "5 eV": 5.4}, "plasmonic_quality_−ε1/ε2_at_633_nm": 0.49, "colour_CIELAB": {"L*": 82, "a*": 4, "b*": 2, "C*": 4}, "sunlight_absorbed_by_an_opaque_piece_percent": 35, "daylight_through_a_10_nm_film_percent": 29, "width_of_hyperbolic_range_eV": 0.0, "absorption_of_a_small_sphere_in_water_um2_per_um3": {"400 to 700 nm": 19, "700 to 1350 nm": 5.3}, "mean_interband_ε2_from_800_to_2500_nm": 36}, "structure": {"cell": {"a": 4.078, "c": 13.613}, "sites": [["Y", "3a", 0, 0, 0], ["Ni", "3a", 0, 0, 0.2023], ["Cu", "3a", 0, 0, 0.5088], ["Cu", "3a", 0, 0, 0.7987]], "relaxed_in": "r²SCAN", "starting_structure": "a calculated one from the Alexandria database"}, "ground_state": {"method": "r²SCAN", "program": "dft", "energy_above_hull_meV_per_atom": 69, "magnetic_order": "none"}, "notes_on_the_results": {"notes": ["The free electrons' plasma energy is 4.77 eV (5.3 across c and 3.4 along c). The plasmon is given for light polarised across c, where the crystal conducts best. That polarisation's ε₁ first rises through zero at 8.99 eV, but with an ε₂ of 2.1 that is too damped to count as a plasmon. With such a loss a zero counts only if its width is under a fifth of its energy, and this one's width is 4.69 eV. The lowest zero that is sharp, or has little loss, is the plasmon at 12.34 eV.", "For light polarised across c, the ε₂ of the transitions between bands is already over 1 at 0.3 eV, the lowest energy that is looked at, so no onset is given. A clear window, in which it stays under 1 just above the plasmon, is looked for only where the plasmon lies under 5 eV.", "At 633 nm, by axis, ε is −14 + 18i across c and 0.11 + 20i along c. Depending on the polarisation, it reflects 70% across c and 53% along c, a contrast of 16 points by the unrounded values.", "The absorption of a small sphere of it in water has no strong, clear peak between 0.5 and 5 eV, but rises to 89 μm² per μm³ by 5 eV. The sphere's plasmon needs ε₁ near −3.5 and a small ε₂.", "From 2.16 eV to 3.23 eV, ε₁ is negative for one polarisation and positive for another, and that is the widest of several such stretches. But to count as hyperbolic it has to be larger in size than ε₂ in both, and no such range is 0.05 eV wide. Within that stretch it comes nearest at 2.32 eV, where ε is −8.2 + 12i across c and 3.3 + 15i along c.", "The remaining notes are on the crystal's structure and ground state.", "Another structure of this formula, one from Alexandria in space group Cmcm, lies 26 meV per atom below the crystal."]}, "run_times": {"this_property": ["r²SCAN single point with independent-particle optics (4 atoms, 11×11×11 k-mesh, 66 bands, k·p interpolation between the k-points): 51 s on 4 vCPUs (Intel Xeon)."]}}